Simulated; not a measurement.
{"formula": "LaAl3H12", "space_group": "R-3m", "property": "refractive index and optical absorption", "method": {"name": "r²SCAN by independent particles, moved to HSE06's gap, without excitons, local fields, phonons or spin–orbit coupling", "program": "dft", "known_error": "In our tests on 54 crystals with direct gaps over 1.2 eV, it missed the refractive index measured below the gap by 3% on average, while Abbe numbers were about a quarter too high, and absorption near the edge was often only half the measured."}, "notes": ["r²SCAN misplaces the f levels of La, so the transitions from or to them are unreliable.", "Coordinates of k are in the reciprocal axes of the conventional cell.", "The remaining notes are on the crystal's structure and ground state.", "The gap in r²SCAN is typically 20 to 30% too narrow, by our tests."], "values": {"refractive_index_at_long_wavelengths": 1.82, "electronic_permittivity": 3.31, "refractive_index_at_589_nm": 1.87, "refractive_index_at_589_nm_by_polarisation": {"across c": 1.86, "along c": 1.88}, "birefringence_at_long_wavelengths": 0.019, "birefringence_at_589_nm": 0.021, "abbe_number": 26, "onset_of_direct_absorption_at_1_per_μm_eV": 5.2, "onset_above_band_gap_eV": 0.43, "onset_of_direct_absorption_at_10_per_μm_eV": 5.66, "direct_absorption_at_589_nm_per_μm": 0, "efficiency_of_an_ideal_solar_cell_0.5_μm_thick_by_direct_absorption_percent": 0.0}, "structure": {"cell": {"a": 6.81, "c": 14.786}, "sites": [["La", "3a", 0, 0, 0], ["Al", "9d", 0.5, 0, 0.5], ["H", "18h", 0.117, 0.883, 0.1398], ["H", "18h", 0.1438, 0.8562, 0.7237]], "relaxed_in": "r²SCAN", "starting_structure": "a calculated one from the Alexandria database"}, "ground_state": {"method": "r²SCAN", "program": "dft", "energy_above_hull_meV_per_atom": 50, "magnetic_order": "none"}, "notes_on_the_results": {"notes": ["Every transition is moved up by 1.00 eV, which makes the least direct gap 5.06 eV, as in HSE06. The band gap in HSE06 is 4.78 eV, and without phonons nothing is absorbed between the two.", "The transition across r²SCAN's least direct gap, at the zone-boundary point k = (0, 0.5, 1), is forbidden or nearly so: its Kane energy 2|p|²/m is under 0.01 eV. The first transition at that point whose mean Kane energy is 1 eV or more lies 0.65 eV higher.", "Some polarisation reaches 1 per μm at 5.19 eV, and at 5.27 eV all of them do, a spread of 0.08 eV. By axis, it is first reached at 5.19 eV across c and 5.27 eV along c.", "Up to 12 eV, the mean ε₂, smoothed by 0.1 eV, has peaks of 6.6 at 6.7 eV, 5.3 at 8.6 eV and 4.7 at 9.5 eV.", "The onsets share the error of HSE06's gap. In our tests on crystals other than halides to which it gave 4 to 6 eV, HSE06 missed 14 measured band gaps by 0.4 eV on average, nearly always too narrow, and 28 edges of absorption by as much, either way."]}, "run_times": {"this_property": ["HSE06 single point with band energies (16 atoms, 3×3×3 k-mesh, bands at 5 k-points): 14 s on 16 vCPUs (Intel Xeon).", "r²SCAN single point with independent-particle optics (16 atoms, 80 k-points, 73 bands, k·p interpolation between the k-points): 36 s on 4 vCPUs (Intel Xeon).", "r²SCAN single point with independent-particle optics (16 atoms, 80 k-points, 1 k-point for the optics, 39 empty bands): 8 s on 4 vCPUs (Intel Xeon).", "Together these used 6.7 vCPU-minutes."]}}